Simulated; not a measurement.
{"formula": "Cd4P2I3", "space_group": "Pbca", "property": "relaxed structure and ground state", "method": {"name": "revPBE", "program": "dft", "in_general": "The crystal is relaxed with density functional theory in a plane-wave PAW code, using revPBE, a GGA functional, with spin. DFT starts from a learned potential's guess (PET-MAD or PET-OMat) where that lies near the starting structure, and from the starting structure too where the guess goes far. A few collinear magnetic orders are tried wherever a moment survives, and the relaxation keeps the starting symmetry unless such an order lowers it. All this is at 0 K, for perfectly ordered crystals, without zero-point energy, spin–orbit coupling, a Hubbard U or long-range dispersion forces.", "caveats": ["Spin–orbit coupling, which is left out, may narrow this gap. In our tests on 207 iodides, pooled over methods from PBE and r²SCAN to hybrids and G₀W₀, it took 0.2 eV off the gap in the median, and up to 0.5."]}, "values": {"volume_Å3_per_atom": 31.62, "density_g_per_cm3": 5.21, "formation_energy_eV_per_atom": -0.348, "band_gap_eV": 1.37, "least_direct_gap_eV": 1.37, "magnetic_order": "none"}, "structure": {"cell": {"a": 12.946, "b": 13.438, "c": 13.088}, "sites": [["Cd", "8c", 0.0419, 0.2152, 0.0621], ["Cd", "8c", 0.0839, 0.0601, 0.7907], ["Cd", "8c", 0.0934, 0.516, 0.9315], ["Cd", "8c", 0.2037, 0.586, 0.5741], ["P", "8c", 0.0513, 0.5465, 0.4521], ["P", "8c", 0.0955, 0.1041, 0.5975], ["I", "8c", 0.0629, 0.7388, 0.6724], ["I", "8c", 0.1811, 0.0724, 0.2488], ["I", "8c", 0.2475, 0.6754, 0.9303]], "relaxed_in": "revPBE", "starting_structure": "a measured one from the Crystallography Open Database", "before_relaxation": {"space_group": "Pbca", "cell": {"a": 12.654, "b": 12.89, "c": 12.725}, "sites": [["Cd", "8c", 0.041, 0.2146, 0.0735], ["Cd", "8c", 0.0881, 0.0579, 0.7902], ["Cd", "8c", 0.0947, 0.5178, 0.9304], ["Cd", "8c", 0.2032, 0.5928, 0.5745], ["P", "8c", 0.0531, 0.5476, 0.452], ["P", "8c", 0.0964, 0.102, 0.5982], ["I", "8c", 0.0631, 0.7485, 0.676], ["I", "8c", 0.1828, 0.0748, 0.247], ["I", "8c", 0.2471, 0.6812, 0.9296]]}}, "measured": ["Measured at an unlisted temperature: a = 12.654 Å, b = 12.890 Å and c = 12.725 Å (Rebbah et al., Acta Crystallographica B, 1980; COD 1001135). The relaxed volume is 9.7% larger. In the measured cell, the relaxed fractional coordinates put every atom within 0.15 Å of its measured place."], "notes_on_the_results": {"notes": ["Relaxed Cd₄P₂I₃: space group Pbca, 72 atoms in the primitive cell, 31.62 Å³ per atom, 5.21 g/cm³", "Neighbours: Cd1 and Cd2 have 2 P at 2.57 to 2.60 Å (158 to 167° apart) and 3 I at 3.10 to 3.59 Å [more I from 3.78 Å]. Cd3 has 2 P at 2.71 and 2.74 Å, 2 I at 2.90 and 2.93 Å and 2 Cd at 3.04 and 3.50 Å [CdP₂I₂, with angles of 92 to 116°]. Cd4 has 2 P at 2.59 and 2.63 Å (147° apart), 2 I at 3.03 and 3.14 Å and 1 Cd at 3.50 Å [CdP₂I₂, with angles of 87 to 147°; 1 more I at 3.76 Å]. P1 has 1 P at 2.21 Å and 3 Cd (1 at 2.57 and 2 at 2.59 Å). P2 has 5 Cd at 2.57 to 2.74 Å. I1 and I3 have 3 Cd at 2.93 to 3.37 Å. I2 has 4 Cd (2 at 2.90 to 3.14 and 2 at 3.57 to 3.59 Å, the nearest two 111° apart).", "Formation energy: −0.348 eV per atom, from hcp Cd (space group P6_3/mmc), black P (space group Cmce; measured enthalpies usually start from red P or else from white P, which lies higher) and solid I₂ (space group Cmce).", "Magnetism: no moments survive from a start with parallel spins.", "Band gap (revPBE): 1.37 eV, direct, at Γ. The valence bands are as high at a point near k = (0.25, 0, 0.5), to within 0.01 eV. Spin–orbit coupling, which is left out, may narrow this gap. In our tests on 207 iodides, pooled over methods from PBE and r²SCAN to hybrids and G₀W₀, it took 0.2 eV off the gap in the median, and up to 0.5. Here k is in the reciprocal axes of the conventional cell."]}, "run_times": {"this_calculation": ["The learned potential PET-MAD, first guess at the structure, which DFT may not use (72 atoms): 16 s on 4 vCPUs (AMD EPYC).", "revPBE single point, 2 runs (72 atoms): 77 s (4 k-points, spin-polarised) and 91 s (3×3×3 k-mesh) on 16 vCPUs.", "revPBE relaxation (72 atoms, 4 k-points, 7 steps): 1.8 min on 16 vCPUs (Intel Xeon).", "revPBE single point with band energies, 3 runs (72 atoms, 4 k-points): from 64 s (bands at 8 k-points) to 3.5 min (bands at 42 k-points) on 16 vCPUs (Intel Xeon), summing to 6.4 min.", "Together these used 2.9 vCPU-hours."]}}